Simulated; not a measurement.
{"formula": "Ba2CeTcO6", "space_group": "Fm-3m", "property": "magnetocrystalline anisotropy and orbital moments", "method": {"name": "r²SCAN with spin–orbit coupling, in the projected form, by second variation", "program": "dft", "known_error": "On insulators with first-row d³ or high-spin d⁵ ions in our tests, it missed the measured anisotropy by up to 0.35 meV per magnetic atom. On eight of those in the DFT code, second variation missed by up to 0.13 meV, which was half of that crystal's measured value, and gave the wrong sign for one with a tiny anisotropy. r²SCAN has no unique form for spins that can tilt. On 60 random magnets with small cells, in the DFT code but with older PAW data and coarser k-meshes, the spin–orbit part in its multicollinear form, which we trust less, differed from the projected form's by a median of 21%, and had the other sign for 6. In the projected form, second variation came within 10% of self-consistent runs for 56 of the 58 of those that had both."}, "notes": ["These values belong to the calculated collinear order, which may well not be the real one, and another order would have others.", "With 4d and 5d ions we have set three insulators against measurements, whose sizes are uncertain by a factor of two or three. For SrRu₂O₆ and NaOsO₃ r²SCAN gave the measured easy axis, but a smaller size, by up to about five times, or fifteen with canting left out. For (NH₄)₂ReF₆, with rubidium standing in for its ammonium, it gave about twice the size that a powder's susceptibility suggests, and the other sign.", "The anisotropy is for 0 K, and includes the dipolar energy. We haven't tested the orbital moments against measurements.", "The remaining notes are on the crystal's structure and ground state.", "r²SCAN can choose the wrong magnetic order, or give one to a crystal that really has none."], "caution": "Some of these results are doubtful; see the notes after them.", "structure": {"cell": {"a": 8.473}, "sites": [["Ba", "8c", 0.25, 0.25, 0.25], ["Ce", "4a", 0, 0, 0], ["Tc", "4b", 0.5, 0.5, 0.5], ["O", "24e", 0.2628, 0, 0]], "relaxed_in": "r²SCAN", "starting_structure": "a calculated one from the Alexandria database"}, "values": {"anisotropy_constant_MJ_per_m3": 0.14, "anisotropy_energy_meV_per_magnetic_atom": 0.13, "easy_axis": "c", "direction_is_clear_of_the_known_error": false, "orbital_moments_μB": {"spins along c": {"Ce": -0.04, "Tc": -0.05, "O": 0.002}, "spins along a": {"Ce": -0.002, "Tc": -0.048, "O": 0.002}}}, "ground_state": {"method": "r²SCAN", "program": "dft", "energy_above_hull_meV_per_atom": 0, "magnetic_order": "antiferromagnetic"}, "notes_on_the_results": {"notes": ["In the calculated order, spins are opposed in 2/3 of the Tc–Tc pairs at 5.99 Å and in none at 8.47 Å. The real crystal's pattern can be another.", "Spin–orbit coupling is added to the collinear state by second variation. In r²SCAN the spin moments within atomic spheres are Ce ±0.04, Tc ±1.63, O ±0.05 μB. Without spin–orbit coupling, and on a rough k-mesh, the gap is about 0.9 eV.", "The easy axis comes out as c. Spins at right angles to it, along a, cost 0.133 meV per magnetic atom more, so K = 0.140 MJ/m³. In our tests on insulators semilocal functionals have missed by as much as this K, so which direction is easiest is in some doubt. The order has less symmetry than the crystal, and this is for the domain whose spins are reversed by the shortest step along [011] and kept by that along [110].", "In meV per magnetic atom, the energy along a less that along c is made of +0.143 from spin–orbit coupling in second variation and −0.011 from the dipolar fields between the atoms (without a sample's shape). Half the change in each element's spin–orbit energy is Ba −0.008, Ce +0.058, Tc +0.095, O +0.002. That splits what two elements cause together equally between them, and would add up to the first part if second order were exact.", "Orbital moments are means over a site's atoms, projected on orthogonalised (Löwdin) atomic orbitals, in second variation, and positive where parallel to the atom's spin.", "The dipolar part is summed over the spin density of the run without spin–orbit coupling. It leaves out each atom's field on itself, taking an atom to be all the points that lie nearest to it.", "In its projected form, r²SCAN sees the spin density only along the direction that is being tested, so a tilt of the spins away from that direction has no exchange field.", "The finest k-mesh has 512 points, with a smearing of 0.05 eV. The directions are compared by their free energies at that smearing. The PAW data and the cutoff, of 594 eV, are the defaults of the DFT code.", "The remaining notes are on the crystal's structure and ground state.", "Without a U, the gap in r²SCAN of a compound with moments on an open d shell can be several times too narrow."]}, "run_times": {"this_property": ["r²SCAN single point (20 atoms, 64 k-points, spin-polarised): 32 s on 4 vCPUs (Intel Xeon).", "NumPy and SciPy, dipolar sum over the spin density: 21 s on 4 vCPUs (Intel Xeon).", "r²SCAN single point with force-theorem magnetic anisotropy, continued from the converged state, 2 runs (20 atoms, 64 k-points, spin-polarised): 86 s and 3.7 min (512-point k-mesh for the non-self-consistent bands) on 4 vCPUs (Intel Xeon).", "Together these used 24 vCPU-minutes."]}}